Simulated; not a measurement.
{"formula": "K2Tl2Se2S", "space_group": "C2/m", "property": "point defect", "of": {"defect": "S vacancy"}, "method": {"name": "r²SCAN+rVV10 supercell at one k-point, searched from several starting structures in PBEsol, corrected for its size, and set against HSE06's band edges", "program": "VASP 6.6.1, with our DFT code for the band edges and the permittivity, and pydefect 0.10.1 for the correction", "known_error": "Seven anion vacancies' levels were 0.6 eV from measured ones on average; formation energies were 0.5 eV off for Schottky and Frenkel pairs, nearly all in halides, and a like calculation of neutral oxygen vacancies was 0.8 eV off."}, "caution": "Some of these results are doubtful; see the notes after them.", "values": {"stable_charges": null, "transition_levels": null, "formation_energy_with_fermi_level_at_valence_band_top_eV": null, "formation_energy_with_fermi_level_in_mid_gap_eV": null}, "structure": {"cell": {"a": 14.758, "b": 4.249, "c": 8.162, "beta": 119.08}, "sites": [["K", "4i", 0.4667, 0, 0.2483], ["Tl", "4i", 0.1957, 0, 0.2714], ["Se", "4i", 0.1563, 0, 0.5996], ["S", "2a", 0, 0, 0]], "relaxed_in": "r²SCAN+rVV10", "starting_structure": "a calculated one from the Alexandria database"}, "ground_state": {"method": "r²SCAN+rVV10", "program": "our DFT code", "energy_above_hull_meV_per_atom": 63, "magnetic_order": "none"}, "notes_on_the_results": {"notes": ["Charges from +2 to −2 were calculated, in a supercell of 56 atoms whose images lie 11.8 Å apart. There, at one mean-value k-point, away from Γ, VASP relaxed ten defect structures with PBEsol, and then, with r²SCAN+rVV10, the best at each charge that the defect held. A relaxation stops, often at its first step in the second functional, once it is predicted to gain under 4 meV more in the first or 8 meV in the second, and that gain is counted. One that runs out of steps may have up to 50 meV left. The size correction (after Kumagai and Oba) uses a static permittivity taken as 8 to over 200 by axis. In our DFT code's perturbation theory with r²SCAN a polar vibration is imaginary, at 93i cm⁻¹, perhaps only for want of k-points, and that vibration is taken as real and very soft. That functional gives this crystal a direct gap of only 0.43 eV, so the permittivity is a rough one, from a coarse k-mesh that avoids the points of high symmetry.", "The band edges are HSE06's, by our DFT code, 0.4 eV apart. Aligned by the mean electrostatic potential, HSE06's valence-band top lies 0.04 eV below r²SCAN+rVV10's, and its conduction-band bottom 0.13 eV above r²SCAN+rVV10's, whose gap is 0.28 eV with the supercell's settings. These values leave out spin–orbit coupling, which hardly changes the ground state's gap. Unless it is said below, a deep level stays put while those edges move, so its depth changes by that edge's shift.", "The defect's levels aren't settled, since at a charge of 0 and −1 the whole cell rearranged. Started from the same rearrangement, the perfect supercell falls by 0.26 eV in PBEsol, so at the search's rough settings the crystal itself isn't stable.", "These further numbers aren't settled. States at a charge of 0 and −1 aren't counted, since the whole cell rearranged. If they are counted, then by r²SCAN+rVV10's own states, at 0 and −1, the charge is 0 throughout the gap, and the uncounted state at a charge of −1 misses being stable by 0.21 eV. A rearranged cell's energy may include the 0.26 eV that the perfect supercell gains too. The formation energy in mid-gap is then −1.50 eV, under the conditions of growth that favour the defect most.", "The remaining notes are on the crystal's structure and ground state.", "In r²SCAN+rVV10, a gap as narrow as this crystal's is often half the real one, or less."]}, "run_times": {"this_property": ["Our DFT code, r²SCAN single point, 2 runs (7 atoms): 9 s (48 k-points) and 19 s (200 k-points) on 4 vCPUs (Intel Xeon).", "Our DFT code, r²SCAN single point with band energies (7 atoms, 108 k-points, bands at 174 k-points): 9 s on 16 vCPUs (Intel Xeon).", "Our DFT code, r²SCAN single point with band energies, 4 runs (7 atoms, 108 k-points): from 11 s (bands at 4 k-points) to 19 s (bands at 79 k-points) on 4 vCPUs (Intel Xeon), summing to 60 s.", "Our DFT code, HSE06 single point with band energies, 2 runs (7 atoms, 80 k-points): 1.8 min (bands at 6 k-points) and 2.9 min (bands at 9 k-points) on 16 vCPUs (Intel Xeon).", "Our DFT code, r²SCAN DFPT permittivity and Born charges with their ground state (7 atoms, 45 k-points): 71 s on 16 vCPUs (Intel Xeon).", "Our DFT code, r²SCAN DFPT Γ-point phonons with their ground state (7 atoms, 45 k-points): 3.3 min on 16 vCPUs (Intel Xeon).", "pydefect, finite-size charge corrections, 9 runs: 3 to 4 s each on 4 vCPUs (AMD EPYC), summing to 31 s.", "Its runs, timed or not, include those on the perfect crystal, and any on an element, but not those behind its hull of competing phases."]}}